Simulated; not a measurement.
{"material": "amorphous Si₆₁B₂₈Al₁₁ oxide", "nominal_atomic_percent": {"Al": 3.92, "B": 9.98, "O": 64.35, "Si": 21.75}, "how_its_cells_were_made": "The learned potential PET-MAD-S 1.6 cooled 6 melts of about 101 atoms (starting temperature 4300 to 4500 K) at 120 K/ps, with its pressure corrected to DFT's, to 45% of their starting temperature, and then to 300 K in a few ps. VASP, in r²SCAN+rVV10 without spin, then relaxed each glass's atoms and volume at 0 K. Springs kept the hot anions from pairing. So fast a quench leaves more disorder than a real glass has, and the composition may really crystallise or unmix.", "cells": 6, "density": {"method": "The volume that VASP's r²SCAN+rVV10 gave after the learned potential's quench.", "known_error": "It was 4% from the measured density (root mean square) in 45 oxide glasses and dense films.", "caution": "Some of these results are doubtful; see the notes after them.", "g_per_cm3": 2.25, "notes_on_the_results": {"caution": ["In cell 1, 8.6% of the volume lies over 2.2 Å from any atom, where another cell of this glass has 2%. Such holes can put the density, the conductivity and the dielectric constants far under a dense film's."]}}, "thermal_conductivity": {"method": "Calculated by the harmonic theory of Allen and Feldman, in r²SCAN+rVV10 without spin, by our plane-wave PAW DFT code. That relaxed each cell's atoms again at its volume, to 0.003 eV/Å, and found its force constants by perturbation theory, at 500 eV and Γ. They were interpolated to 4×4×4 wavevectors, with the long-ranged forces of the Born charges. A mode's diffusivity sums its couplings to the others by the heat flux, and we gave that sum's delta function a Gaussian's standard deviation of 1.6 meV, which is four spacings of the lower half of the modes. The modes have Bose–Einstein statistics, and the structure is frozen at every temperature. Anharmonicity, the long free paths of sound waves, any electrons' heat and a film's interfaces are left out.", "known_error": "It usually reads low, and it failed its check on films. For about 55 bulk oxide glasses at room temperature, it gave a median 0.8 of the measured value, and 0.65 to 1.1 for eight in ten. About a quarter of those were measured as diffusivities, which we multiplied by our own heat capacities. For 19 oxide and nitride films the median was 0.8 too, but that range was 0.5 to 1.6, and it predicted the changes between one laboratory's films no better than assuming none. In–Zn and In–Ga–Zn oxides read 0.45 to 0.75, and no oxide of Hf or Zr could be checked. Other temperatures are nearly unchecked, and the cold values can be much lower still, as Si₃N₄'s was at 100 K.", "numerical_tests": "In tests on three to fourteen oxide cells each, other k-points, a higher cutoff or HSE06 moved the value at 300 K by under 2%. Twice the atoms moved Al₂O₃'s by 2%, and SiO₂'s by −1 ± 8%. VASP's force constants, with our own sum, agreed within 3% in two cells.", "cautions": ["Some of these results are doubtful; see the notes after them."], "at_300_k_w_per_m_k": 0.821, "its_standard_error_over_the_cells": 0.02, "by_cell_at_300_k_w_per_m_k": {"1": 0.763, "2": 0.815, "3": 0.76, "4": 0.886, "5": 0.872, "6": 0.83}, "thermal_diffusivity_at_300_k_mm2_per_s": 0.474, "by_temperature_w_per_m_k": {"100 K": 0.406, "150 K": 0.562, "200 K": 0.674, "250 K": 0.757, "300 K": 0.821, "400 K": 0.91, "500 K": 0.968, "600 K": 1.01}, "notes_on_the_results": {"cautions": ["In cell 3, some interpolated modes away from Γ are imaginary, and are left out."]}}, "minimum_thermal_conductivity": {"method": "Cahill and Pohl's formula, for comparison, with the speeds of sound from Voigt's averages of VASP's r²SCAN+rVV10 elastic constants. For those a learned potential proposed how the ions follow a strain.", "known_error": "For about 75 oxides and nitrides, the value at 300 K was a median 1.0 times the measured one, and 0.7 to 1.6 for eight in ten. Such cells' Young's moduli average about a fifth under the measured ones, so the speeds are probably a tenth low.", "longitudinal_and_transverse_speeds_km_per_s": [5.6, 3.38], "at_300_k_w_per_m_k": 1.0, "at_high_temperature_w_per_m_k": 1.2}, "thermodynamics": {"method": "Our harmonic sums over the same r²SCAN+rVV10 modes of our DFT code, at constant volume.", "known_error": "They weren't checked against measurements. They leave out anharmonicity, expansion, the glass transition and the configurational entropy.", "heat_capacity_j_per_g_k": {"100 K": 0.28, "150 K": 0.432, "200 K": 0.563, "250 K": 0.676, "300 K": 0.772, "400 K": 0.922, "500 K": 1.03, "600 K": 1.1}, "vibrational_entropy_at_300_k_j_per_k_and_mole_of_atoms": 13.9, "zero_point_energy_mev_per_atom": 110.0}, "vibrations": {"method": "Our sums over the same harmonic r²SCAN+rVV10 modes and Allen–Feldman diffusivities of our DFT code, with the cells pooled. A participation ratio is 1 where all atoms share a mode's energy equally.", "known_error": "They weren't checked against measurements. In four cells of various glasses, VASP's wavenumbers agreed within about 5 cm⁻¹ (root mean square). So small a cell describes the lowest band poorly, and overstates a localised mode's participation ratio.", "columns": ["per cent of the modes", "their mean diffusivity in mm²/s", "per cent of the conductivity at 300 K", "their mean participation ratio at Γ", "per cent of the infrared intensity at Γ, by the Born charges of every cell"], "by_wavenumber_per_cm": {"0 to 100": [6.6, 0.81, 19.3, 0.44, 0.1], "100 to 200": [11.4, 0.655, 26.2, 0.47, 0.3], "200 to 300": [10.8, 0.544, 19.2, 0.44, 1.0], "300 to 400": [11.5, 0.44, 14.9, 0.44, 3.4], "400 to 500": [10.2, 0.315, 8.2, 0.43, 6.7], "500 to 600": [6.0, 0.261, 3.3, 0.36, 3.8], "600 to 700": [7.2, 0.285, 3.6, 0.28, 4.4], "700 to 800": [6.3, 0.283, 2.5, 0.29, 4.7], "800 to 900": [6.0, 0.154, 1.0, 0.21, 6.7], "900 to 1000": [3.7, 0.078, 0.3, 0.12, 5.2], "1000 to 1100": [6.3, 0.151, 0.6, 0.15, 23.3], "1100 to 1200": [6.6, 0.224, 0.7, 0.19, 16.5], "1200 to 1300": [2.3, 0.249, 0.2, 0.11, 6.4], "1300 to 1400": [2.6, 0.188, 0.1, 0.08, 9.5], "1400 to 1500": [2.0, 0.182, 0.1, 0.06, 6.1], "1500 to 1600": [0.4, 0.072, 0.0, 0.03, 1.6], "1600 to 1700": [0.1, 0.052, 0.0, 0.02, 0.2]}}, "dielectric_response": {"method": "Perturbation theory in r²SCAN+rVV10 by our DFT code, on a shifted 2×2×2 mesh, with the ions' part from the harmonic modes at Γ. One soft mode can dominate that part in a cell, so these are medians over every cell.", "known_error": "These weren't themselves checked against measurements. In 356 oxide cells both constants were a median 2% above those of a method in VASP, whose static constant erred by about 25% against measured oxides. That one was 1.6 to 1.8 times too high for five of nine films with much La or Zr, and only 0.4 to 0.6 of the four highest measured constants, those of Nb₂O₅, SrTa₂O₆, LaLuO₃ and a bismuth borate.", "electronic_dielectric_constant": 2.24, "static_dielectric_constant": 4.27, "mean_born_charges_e": {"Al": 2.63, "B": 2.19, "O": -1.59, "Si": 3.21}}, "run_times": ["r²SCAN+rVV10 relaxation, perturbation theory with a field and Allen–Feldman sums in our DFT code, 6 runs (101 atoms): 232 to 1,180 s each on 16 vCPUs (AMD EPYC)."]}